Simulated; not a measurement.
{"formula": "Cr3SeI4Cl3", "space_group": "P3m1", "property": "relaxed structure and formation energy", "method": {"name": "r²SCAN+U+rVV10 (U = 1 eV on Cr)", "program": "dft", "known_error": "On oxides and halides with a U in our tests, it missed measured formation enthalpies by 0.03 eV per atom and volumes by 2% on average. Its competing phases and elements may have used any of our builds. Put on one zero, their energies agreed within 0.13 meV per atom in nine of ten, but about one magnetic run in fifty ended in another state."}, "notes": ["A learned potential took the relaxation's first steps, and DFT finished it. No distortion of lower symmetry was looked for, except any that an order of spins or orbitals brings, so the crystal may be unstable against one.", "The values with spin–orbit coupling rest on a further run, with no atom moved and the spins started along c. All the others leave it out.", "The hull is built from a list of measured and predicted phases of these elements, in the same method. Most of those were relaxed by a learned potential and then loosely by DFT, which in a few left the potential's cell as it was.", "The energies of the metals with a U, and of O₂, F₂ and Cl₂, each have a shift that is fitted to measured formation enthalpies.", "A label such as I1 counts that element's sites, in the structure's order.", "Our list of phases has no other structure of this formula, so none was compared.", "In our tests on five chlorides and bromides, the gap in r²SCAN with a U was up to 1.5 eV too narrow.", "With spin–orbit coupling a gap in r²SCAN+U+rVV10 is usually too narrow, so it needn't be nearer the real one than the gap without.", "r²SCAN+U+rVV10 can choose the wrong magnetic order, or give one to a crystal that really has none."], "values": {"formation_energy_eV_per_atom": -0.863, "energy_above_hull_meV_per_atom": 41, "band_gap_eV": 1.01, "gap_is_direct": false, "least_direct_gap_eV": 1.26, "density_g_per_cm3": 4.5, "volume_Å3_per_atom": 28.5, "magnetic_order": "ferromagnetic", "kind_of_order_is_decided_in_this_method": true, "net_moment_μB_per_formula_unit": 9.0, "formation_energy_with_spin_orbit_eV_per_atom": -0.857, "band_gap_with_spin_orbit_eV": 0.85, "dimensions_of_bonding": 2, "is_polar": true, "nearest_neighbours_Å": {"Cr–Cl": 2.39, "Cr–Se": 2.49, "Cr–I": 2.73}, "neighbours": {"Cr": "2 Cl at 2.39 Å, 1 Se at 2.49 Å and 3 I (2 at 2.73 and 1 at 2.83 Å) [CrCl₂SeI₃ octahedron, angles 86 to 93°]", "Se": "3 Cr at 2.49 Å", "I1": "3 Cr at 2.83 Å", "I2": "2 Cr at 2.73 Å (96° apart)", "Cl": "2 Cr at 2.39 Å (94° apart)"}, "shortest_distances_of_other_pairs_Å": {"Cr–Cr": 3.5}, "lowest_mixture_of_other_formulas": [{"formula": "CrI3", "space_group": "P3_112", "share_of_atoms": 0.485, "formation_energy_eV_per_atom": -0.566, "structure_is_from": "the Materials Project"}, {"formula": "CrSeCl", "space_group": "P3m1", "share_of_atoms": 0.273, "formation_energy_eV_per_atom": -1.039, "structure_is_from": "Alexandria"}, {"formula": "CrCl3", "space_group": "R-3", "share_of_atoms": 0.242, "formation_energy_eV_per_atom": -1.428, "structure_is_from": "the Materials Project"}], "energy_above_that_mixture_meV_per_atom": 41}, "structure": {"cell": {"a": 7.551, "c": 6.35}, "sites": [["Cr", "3d", 0.1547, 0.8453, 0], ["Se", "1a", 0, 0, 0.2299], ["I", "1b", "1/3", "2/3", 0.7484], ["I", "3d", 0.5012, 0.4988, 0.2384], ["Cl", "3d", 0.8506, 0.1494, 0.7917]], "relaxed_in": "r²SCAN+U+rVV10 (U = 1 eV on Cr)", "before_relaxation": {"source": "a calculated one, made by putting other elements into a structure from the Materials Project or the Crystallography Open Database and relaxing it with the learned potential PET-OMat", "space_group": "P3m1", "cell": {"a": 7.608, "c": 6.997}, "sites": [["Cr", "3d", 0.1549, 0.8451, 0], ["Se", "1a", 0, 0, 0.2049], ["I", "1b", "1/3", "2/3", 0.7647], ["I", "3d", 0.4992, 0.5008, 0.2141], ["Cl", "3d", 0.8524, 0.1476, 0.814]]}}, "notes_on_the_results": {"notes": ["Through its 1 Se, 3 I and 2 Cl, Cr shares edges with 4 Cr.", "The strongest bonds, judged by their lengths, form layers, and the shortest contact between those is I–I at 3.91 Å.", "The formation energy is relative to Cr's fitted energy, trigonal Se, solid I₂ and Cl₂'s fitted energy.", "Occupations of the d shells' natural orbitals, out of 1 for each spin, with U = 1 eV on Cr: Cr, majority 0.99 × 3, 0.53, 0.45 and minority 0.26, 0.23, 0.08, 0.06 × 2.", "The band gap is indirect, from Γ to M. Both edges of the gap belong to the majority spin. The least direct gap within one spin lies at a point near k = (0.46, 0, 0.27). Here k is in the reciprocal axes of the conventional cell."]}, "run_times": {"relaxation_and_ground_state": ["The learned potential PET-OMat, first guess at the structure, which DFT may not use (11 atoms): 14 s on 4 vCPUs (AMD EPYC).", "r²SCAN+U+rVV10 single point, 7 runs: from 17 s (11 atoms, 36 k-points, light settings) to 54 s (11 atoms, 48 k-points, spin-polarised, light settings) on 4 vCPUs, summing to 3.9 min.", "r²SCAN+U+rVV10 single point, 12 runs (spin-polarised, light settings): from 10 s (11 atoms, 5×5×5 k-mesh) to 35 s (22 atoms, 72 k-points) on 16 vCPUs, summing to 4.5 min.", "r²SCAN+U+rVV10 relaxation, 3 runs (11 atoms, spin-polarised): from 34 s (36 k-points, 2 steps) to 2.7 min (36 k-points, 8 steps) on 4 vCPUs, summing to 4.3 min.", "r²SCAN+U+rVV10 relaxation (22 atoms, 75 k-points, spin-polarised, 4 steps): 34 s on 16 vCPUs (AMD EPYC).", "r²SCAN+U+rVV10 single point with band energies, 3 runs (11 atoms, 150 k-points, spin-polarised): from 45 s (bands at 22 k-points) to 88 s (bands at 40 k-points) on 4 vCPUs, summing to 3.2 min.", "r²SCAN+U+rVV10 single point with band energies (11 atoms, 3×3×3 k-mesh, bands at 12 k-points, spin-polarised): 3 s on one H100 GPU.", "r²SCAN+U+rVV10+SOC single point with band energies (11 atoms, 3×3×3 k-mesh, bands at 12 k-points): 33 s on 4 vCPUs (AMD EPYC 9R45).", "r²SCAN+U+rVV10+SOC single point with band energies (11 atoms, 3×3×3 k-mesh, with a search for the band edges over many further k-points): 20 s on 16 vCPUs (AMD EPYC).", "Together these used 2.3 vCPU-hours and 3 s of an H100."]}}